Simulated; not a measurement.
{"title": "an adsorbed MoOF₃ taking F from the terrace, and leaving as MoOF₄, on Mo(110) with 1 F on the cell's terrace", "sort": "a metal adatom's uptake of a ligand, and its desorption", "process": "chemical etching, by neutral molecules or atoms in a vacuum, with no ions, light or solvent", "equation": "*MoOF₃ + *F → MoOF₄(g)", "notation": "A star marks an atom or group that is bound to the metal, and (g) one molecule in the gas. The adatom is written with every ligand that touches it, whether or not that also touches the terrace.", "surface": "Mo(110), with one Mo adatom as *MoOF₃, and 1 further F on the terrace in each cell (0.9 per nm²). A learned potential relaxed 240 arrangements, and DFT 3 of the lowest that have just those ligands on the adatom, a further F near it and a whole terrace. The lowest that kept those ligands and the terrace in DFT began the search for paths. But the energies count from a form that r²SCAN+rVV10 puts about 0.12 eV lower. It came from a later check, which compared the minima that DFT had already met with any new ones that a learned potential proposed and DFT relaxed, with the further F at any distance. Another may be lower still.", "series": [{"series": "A metal's adatom takes a ligand from the terrace and desorbs (the element that it takes: F; the atoms of that element that it already has: 3; its other ligands, which are O atoms: 1; the atoms of that element on the cell's terrace: 1)", "what_changes": "the metal and its face", "here": "Mo on Mo(110)"}, {"series": "A metal's adatom takes a ligand from the terrace and desorbs (the metal and its face: Mo on Mo(110); the atoms of that element that it already has: 3; its other ligands, which are O atoms: 1; the atoms of that element on the cell's terrace: 1)", "what_changes": "the element that it takes", "here": "F"}, {"series": "A metal's adatom takes a ligand from the terrace and desorbs (the metal and its face: Mo on Mo(110); the element that it takes: F; its other ligands, which are O atoms: 1; the atoms of that element on the cell's terrace: 1)", "what_changes": "the atoms of that element that it already has", "here": 3}, {"series": "A metal's adatom takes a ligand from the terrace and desorbs (the metal and its face: Mo on Mo(110); the element that it takes: F; the atoms of that element that it already has: 3; the atoms of that element on the cell's terrace: 1)", "what_changes": "its other ligands, which are O atoms", "here": 1}, {"series": "A metal's adatom takes a ligand from the terrace and desorbs (the metal and its face: Mo on Mo(110); the element that it takes: F; the atoms of that element that it already has: 3; its other ligands, which are O atoms: 1)", "what_changes": "the atoms of that element on the cell's terrace", "here": 1}], "method": {"slab": "The slab was cut from the bulk crystal, with 4 atomic layers. The lowest 2 are held at the bulk's places. For this record DFT relaxed all but the 32 held atoms of the slab's 70 (Mo₆₅OF₄), in a periodic cell of 10.89 by 10.89 Å at 109° (1.12 nm²) that is 22.5 Å high.", "dft": "Plane-wave PAW DFT, with a cutoff of 570 eV (around which the plane waves fade out), a 3×3 mesh of k-points centred on Γ, Gaussian smearing of 0.2 eV and a dipole correction. Each gas is one molecule in a box, at the same cutoff. Structures were converged on r²SCAN+rVV10's own forces, to 0.03 eV/Å unless a doubt says otherwise, by our optimiser, in which a learned potential only chooses the next point. Each energy is then a single point with a search for lower electronic states, magnetic ones included. The values in rev-vdW-DF2 and RPBE are such single points on r²SCAN+rVV10's structures, and not those methods' own minima or saddles. RPBE has no dispersion term, so can put a state that dispersion binds, as it does a large adsorbed molecule, far too high.", "search": "Paths were searched with the potential PET-MAD (PET-MAD-S 1.6, learned from r²SCAN without spin), with D3(BJ) added. From 2 choices of reacting atoms it relaxed 95 poses with the bonds half made, tried to climb from 2 of them to saddles, and drove the bonds from 10 other starts, and found 11 paths, repeats included. The choices were of these sorts: with F pulled along the terrace; with F pulled off the terrace. 2 of the lowest paths were then tried in DFT. The record gives the lowest, preferring those without side reactions. Each saddle has a negative curvature in DFT, and was followed down on both sides. A lower path, or another reaction altogether, may exist. Beside those counts, a second search from 21 new starts, with another learned potential, offered DFT one further path. The path that is given came from it. A further search with the first potential set a terrace's F down all around the group, and pulled it in from 8 places where it came to rest. That gave no path, or none that looked clearly better, for DFT to follow.", "zero_point_terms": "They are harmonic, from the vibrations of 10 atoms at and around the reacting bonds, with all the others held.", "warnings": "The optimiser's points go through the program's interface for dynamics, which can warn of a trajectory's energy whenever the search jumps to an unrelated structure. A real change of electronic state at a given structure shows against its single point, and is then listed as a doubt."}, "known_errors": ["This sort of step hasn't been checked against measurements. In a related check of 14 measured bonds of H, O, Cl and I atoms to metals, r²SCAN+rVV10 overbound by a mean 12% (28% in the four with a halogen), where RPBE erred by 5%.", "In 25 such steps whose site and path were searched again, from other seeds and harder, the barrier moved by a mean 0.09 eV (16%). It fell by 0.1 to 0.2 eV in four, and rose by 0.1 to 0.5 eV in six. ", "Energies are electronic ones, extrapolated to no smearing, with no zero-point, thermal or entropy terms and no spin–orbit coupling. They hold for this slab and coverage, and the slab's size wasn't varied for this case.", "The adatom stands for one that a step edge, an ion or earlier etching has supplied, and the cost of making it isn't included. Real metals often etch through a thicker reacted layer, or as dimers and trimers, which weren't calculated."], "doubts": ["Some of these results are doubtful; see the notes after them."], "reacting_bonds": {"mechanism_searched": "The adatom binds one more F, which may also stay bound to the terrace. The path ends at the adsorbed MoOF₄, if that has a minimum, and the desorption is then given only as an energy.", "bonds_to_form": ["Mo65–F70"], "bonds_free_to_break_or_stay": ["Mo64–F70", "Mo61–F70", "Mo60–F70"]}, "outcome": "One saddle was found on the path. The step's largest rise is from the surface before the step to the products apart. Another ligand's bond also changes on the way, so the path isn't that of this uptake alone. The barrier counts from before a move of 3.5 Å to the path's start, whose own saddle wasn't located. At the path's end the new ligand is on 1 terrace atom.", "values": [{"quantity": "barrier, on a path with further reactions", "definition": "The energy of the saddle less that of the surface before the step. The path itself starts 0.14 eV above the latter, and no barrier between those two was calculated.", "eV": {"r²SCAN+rVV10": 0.91, "rev-vdW-DF2": 0.87, "RPBE": 0.8}, "agreement": "The slab's 2 methods with dispersion span 0.04 eV, or 4% of r²SCAN+rVV10's value.", "zero_point_term_to_add_eV": {"r²SCAN+rVV10": 0.0}}, {"quantity": "reverse barrier, with further reactions", "definition": "The energy of the saddle less that of the path's end. It isn't that of the equation as written, since other bonds have changed too (in the path's end, Mo65–O66 parted).", "eV": {"r²SCAN+rVV10": 0.84, "rev-vdW-DF2": 0.86, "RPBE": 0.83}, "agreement": "The slab's 2 methods with dispersion span 0.02 eV, or 2% of r²SCAN+rVV10's value.", "zero_point_term_to_add_eV": {"r²SCAN+rVV10": -0.02}}, {"quantity": "largest rise", "definition": "Each method's own largest rise from one state to a later one, between the reactants and the products, among the states that it calculated. In r²SCAN+rVV10 it's from the surface before the step to the products apart.", "eV": {"r²SCAN+rVV10": 4.87, "rev-vdW-DF2": 4.23, "RPBE": 2.67}, "agreement": "The slab's 2 methods with dispersion span 0.64 eV, or 13% of r²SCAN+rVV10's value.", "zero_point_term_to_add_eV": {"r²SCAN+rVV10": 0.02}}, {"quantity": "reaction energy", "definition": "The energy of the products apart less that of the surface before the step. It's negative where the step releases energy. The surface after was relaxed from this path's end, and may not be in its lowest form.", "eV": {"r²SCAN+rVV10": 4.87, "rev-vdW-DF2": 4.23, "RPBE": 2.64}, "agreement": "The slab's 2 methods with dispersion agree on the sign, and span 0.64 eV, or 13% of r²SCAN+rVV10's value. RPBE, without dispersion, has the same sign as r²SCAN+rVV10.", "zero_point_term_to_add_eV": {"r²SCAN+rVV10": 0.02}}, {"quantity": "reaction energy before anything leaves, with further reactions", "definition": "The energy of the path's end less that of the surface before the step. The path's end may not be the adsorbed product's lowest form. It isn't that of the equation as written, since other bonds have changed too (in the path's end, Mo65–O66 parted).", "eV": {"r²SCAN+rVV10": 0.07, "rev-vdW-DF2": 0.01, "RPBE": -0.03}, "agreement": "The slab's 2 methods with dispersion agree on the sign, and span 0.06 eV.", "zero_point_term_to_add_eV": {"r²SCAN+rVV10": 0.01}}, {"quantity": "desorption energy of what leaves, with further reactions", "definition": "The energy of the products apart less that of the path's end. It includes the surface's relaxation afterwards, and no barrier to it was searched for. The path's end may not be the adsorbed product's lowest form. It isn't that of the equation as written, since other bonds have changed too (in the path's end, Mo65–O66 parted).", "eV": {"r²SCAN+rVV10": 4.8, "rev-vdW-DF2": 4.22, "RPBE": 2.67}, "agreement": "The slab's 2 methods with dispersion agree on the sign, and span 0.58 eV, or 12% of r²SCAN+rVV10's value. RPBE, without dispersion, has the same sign as r²SCAN+rVV10.", "zero_point_term_to_add_eV": {"r²SCAN+rVV10": 0.0}}, {"quantity": "reaction energy to the lowest adsorbed product found", "definition": "The energy of the lowest adsorbed product of a separate search, to which no path was calculated, less that of the surface before the step. In it the adatom is on 4 terrace atoms, and has F at 1.88 Å (clear of the terrace), F at 2.00 Å (on 1 terrace atom), F at 2.02 Å (on 1 terrace atom), F at 2.10 Å (on 1 terrace atom) and O at 2.13 Å (on 3 terrace atoms).", "eV": {"r²SCAN+rVV10": 0.68, "rev-vdW-DF2": 0.62, "RPBE": 0.65}, "agreement": "The slab's 2 methods with dispersion agree on the sign, and span 0.06 eV, or 9% of r²SCAN+rVV10's value. RPBE, without dispersion, has the same sign as r²SCAN+rVV10."}, {"quantity": "desorption energy from the lowest adsorbed product found", "definition": "The energy of the products apart less that of this adsorbed product. No barrier to it was searched for.", "eV": {"r²SCAN+rVV10": 4.19, "rev-vdW-DF2": 3.61, "RPBE": 1.99}, "agreement": "The slab's 2 methods with dispersion agree on the sign, and span 0.58 eV, or 14% of r²SCAN+rVV10's value. RPBE, without dispersion, has the same sign as r²SCAN+rVV10."}], "states": {"about": "All of these are r²SCAN+rVV10's, unless a key names another method. An atom's number is its place in the cell, and a bonded neighbour is any atom within about 1.3 times the sum of the covalent radii, which at a saddle can be a mere contact. Energies count from the surface before the step, with any arriving gas far away. An imaginary wavenumber is from DFT's curvature along a direction that the optimiser's model gave, so its size is a lower limit. Where a molecule has no bound empty level, its LUMO is a state of its box. A d band's centre is taken from 10 eV below the Fermi level to 5 eV above. The dipole is the whole cell's, and is positive where its positive end is on top.", "in_order": [{"state": "the surface before the step", "is": "a minimum", "energy_eV": 0.0, "lengths_Å": {"Mo65–F70": 5.28, "Mo64–F70": 4.51, "Mo61–F70": 2.27, "Mo60–F70": 4.98}, "bonded_neighbours_Å": {"Mo60": "10 Mo at 2.64 to 3.15", "Mo61": "F70 2.27, 10 Mo at 2.63 to 3.15", "Mo64": "10 Mo at 2.63 to 3.16", "Mo65": "O66 1.83, F69 2.00, F68 2.00, F67 2.08, Mo53 2.62, Mo52 2.62, Mo56 2.79, Mo49 2.92", "F70": "Mo62 2.15, Mo61 2.27, Mo50 2.27"}, "bader_charges_e": {"Mo60": -0.03, "Mo61": 0.15, "Mo64": -0.03, "Mo65": 1.49, "F70": -0.74}, "work_function_eV": 4.76, "d_band_centres_from_the_fermi_level_eV": {"Mo60": -0.35, "Mo61": -0.41, "Mo64": -0.36, "Mo65": -0.57}, "dipole_e_Å": 0.04}, {"state": "the path's start", "is": "a minimum", "energy_eV": 0.14, "lengths_Å": {"Mo65–F70": 4.08, "Mo64–F70": 2.14, "Mo61–F70": 2.25, "Mo60–F70": 2.28}, "other_bonds_since_the_reactants": "Mo52–O66 and Mo53–O66 formed, and Mo49–F67, Mo50–F70, Mo56–Mo65 and Mo62–F70 parted"}, {"state": "the saddle", "is": "a saddle", "energy_eV": 0.91, "lengths_Å": {"Mo65–F70": 2.41, "Mo64–F70": 2.2, "Mo61–F70": 2.21, "Mo60–F70": 3.39}, "angles_deg": {"Mo64–F70–Mo65": 105, "Mo61–F70–Mo65": 106, "Mo60–F70–Mo65": 158}, "imaginary_wavenumber_per_cm": 81, "bonded_neighbours_Å": {"Mo60": "10 Mo at 2.62 to 3.15", "Mo61": "F70 2.21, 10 Mo at 2.67 to 3.20", "Mo64": "F70 2.20, 10 Mo at 2.66 to 3.27", "Mo65": "F67 1.86, F68 1.88, F69 1.97, F70 2.41, Mo49 2.34, Mo52 3.08, Mo53 3.31", "F70": "Mo64 2.20, Mo61 2.21, Mo65 2.41"}, "bader_charges_e": {"Mo60": -0.04, "Mo61": 0.21, "Mo64": 0.21, "Mo65": 1.71, "F70": -0.75}, "work_function_eV": 5.1, "dipole_e_Å": -0.17, "other_bonds_since_the_reactants": "Mo52–O66 and Mo53–O66 formed, and Mo49–F67, Mo50–F70, Mo53–Mo65, Mo53–F68, Mo56–Mo65, Mo62–F70 and Mo65–O66 parted"}, {"state": "the path's end", "is": "a minimum", "energy_eV": 0.07, "lengths_Å": {"Mo65–F70": 2.02, "Mo64–F70": 2.1, "Mo61–F70": 3.37, "Mo60–F70": 3.23}, "bonded_neighbours_Å": {"Mo60": "10 Mo at 2.60 to 3.17", "Mo61": "F67 2.18, 11 Mo at 2.68 to 3.18", "Mo64": "F70 2.10, 11 Mo at 2.65 to 3.23", "Mo65": "F68 1.87, F69 1.98, F67 2.00, F70 2.02, Mo49 2.54, Mo64 2.80, Mo61 2.90, Mo52 3.05", "F70": "Mo65 2.02, Mo64 2.10"}, "bader_charges_e": {"Mo60": -0.03, "Mo61": 0.29, "Mo64": 0.23, "Mo65": 1.51, "F70": -0.7}, "work_function_eV": 4.99, "dipole_e_Å": -0.1, "other_bonds_since_the_reactants": "Mo52–O66, Mo53–O66, Mo61–Mo65, Mo61–F67 and Mo64–Mo65 formed, and Mo49–F67, Mo50–F70, Mo53–Mo65, Mo53–F68, Mo56–Mo65, Mo62–F70 and Mo65–O66 parted"}, {"state": "the surface after the step", "is": "a minimum", "bonded_neighbours_Å": {"Mo60": "10 Mo at 2.65 to 3.14", "Mo61": "10 Mo at 2.65 to 3.14", "Mo64": "10 Mo at 2.65 to 3.14"}, "bader_charges_e": {"Mo60": -0.07, "Mo61": -0.07, "Mo64": -0.07}, "work_function_eV": 4.74, "dipole_e_Å": 0.08}, {"state": "the leaving gas", "is": "a molecule of MoOF₄", "lengths_Å": {"Mo65–F70": 1.84}, "bonded_neighbours_Å": {"Mo65": "O66 1.65, F68 1.84, F69 1.84, F67 1.84, F70 1.84", "F70": "Mo65 1.84"}, "bader_charges_e": {"Mo65": 3.0, "F70": -0.58}, "homo_lumo_gap_eV": {"r²SCAN+rVV10": 4.72}}]}, "structures": {"about": "Positions in Å of the reacting groups and the atoms that hold them, with the vacuum along +z. The minima and saddles are r²SCAN+rVV10's. The slab is periodic in its plane, so two bonded atoms may be printed a cell apart.", "the path's start": "Mo49 3.56 5.21 12.59; Mo52 4.49 2.50 12.69; Mo53 6.41 5.20 12.70; Mo56 7.35 2.52 12.64; Mo60 -0.97 2.60 12.63; Mo61 0.84 5.17 12.65; Mo64 1.86 2.51 12.59; Mo65 4.49 4.52 14.66; O66 6.03 3.44 13.91; F67 3.40 5.25 16.00; F68 5.98 5.87 14.82; F69 3.71 2.68 14.81; F70 0.61 3.43 14.06", "the saddle": "Mo49 3.62 5.27 12.56; Mo52 4.53 2.50 12.73; Mo53 6.35 5.13 12.69; Mo56 7.32 2.52 12.62; Mo60 -0.96 2.55 12.57; Mo61 0.86 5.13 12.68; Mo64 1.84 2.54 12.62; Mo65 3.85 4.66 14.81; O66 6.00 3.48 13.83; F67 2.70 5.76 15.76; F68 5.38 5.53 15.46; F69 3.81 2.69 14.85; F70 1.61 3.88 14.34", "the path's end": "Mo49 3.56 5.18 12.58; Mo52 4.53 2.56 12.83; Mo53 6.30 5.13 12.64; Mo56 7.34 2.50 12.61; Mo60 -0.95 2.57 12.57; Mo61 0.88 5.15 12.70; Mo64 1.77 2.49 12.63; Mo65 2.69 4.11 14.72; O66 6.12 3.51 13.80; F67 0.97 5.11 14.88; F68 3.69 5.39 15.66; F69 4.04 2.69 15.00; F70 1.47 2.50 14.71"}, "notes_on_the_results": {"doubts": ["By the path's end, Mo65–O66 parted too. The equation doesn't show that, and the energies include it.", "Another proposed path, which might be lower, came to nothing in DFT. It reacted in another way first."]}, "run_times": ["search for an adatom's site with the learned potential PET-MAD and D3(BJ), 2 runs (70 atoms): 734 to 939 s each on 16 vCPUs (AMD EPYC).", "r²SCAN+rVV10 relaxation, with the learned potential PET-MAD choosing the steps, 10 runs (64 to 70 atoms): 131 to 379 s each on 16 vCPUs (AMD EPYC, Intel Xeon, Intel Xeon 6975P-C).", "r²SCAN+rVV10 single point, with a search for lower electronic states, 13 runs (64 to 70 atoms): 587 to 2,783 s each on 16 vCPUs (AMD EPYC, AMD EPYC 9755, Intel Xeon).", "r²SCAN+rVV10 relaxations of a molecule in the DFT code, from several shapes and spins (6 atoms): 130 s on 8 vCPUs (AMD EPYC).", "search for the step's paths with the learned potential PET-MAD and D3(BJ) (70 atoms): 952 s on 16 vCPUs (AMD EPYC).", "starts for a second search with the learned potential PET-MAD and D3(BJ) (70 atoms): 306 s on 8 vCPUs (AMD EPYC).", "searches for saddles and their ends with a learned potential, and not DFT (70 atoms): 5 s on one shared H100.", "single points on a second search's paths with the learned potential PET-MAD and D3(BJ) (70 atoms): 76 s on 4 vCPUs (AMD EPYC).", "r²SCAN+rVV10 search for saddles and their ends in the DFT code, with the learned potential PET-MAD choosing the steps (70 atoms): 12,208 s on 16 vCPUs (AMD EPYC).", "r²SCAN+rVV10 relaxation of a molecule in the DFT code, with the learned potential PET-MAD choosing the steps, 2 runs (6 atoms): 25 to 39 s each on 8 vCPUs (AMD EPYC).", "r²SCAN+rVV10 single point of a molecule in the DFT code, with a search for lower electronic states, 2 runs (6 atoms): 26 to 50 s each on 8 vCPUs (AMD EPYC).", "rev-vdW-DF2 single point of a molecule in the DFT code, with a search for lower electronic states (6 atoms): 16 s on 8 vCPUs (AMD EPYC).", "RPBE single point of a molecule in the DFT code, with a search for lower electronic states (6 atoms): 8 s on 8 vCPUs (AMD EPYC).", "rev-vdW-DF2 single point, with a search for lower electronic states, 2 runs (70 atoms): 369 to 656 s each on 16 vCPUs (AMD EPYC, AMD EPYC 9755).", "RPBE single point, with a search for lower electronic states, 2 runs (70 atoms): 779 to 958 s each on 16 vCPUs (AMD EPYC 9755, Intel Xeon).", "rev-vdW-DF2 single points on 3 structures in the DFT code, with a search for lower electronic states (70 atoms): 1,082 s on 16 vCPUs (AMD EPYC).", "RPBE single points on 3 structures in the DFT code, with a search for lower electronic states (70 atoms): 1,267 s on 16 vCPUs (AMD EPYC).", "r²SCAN+rVV10 force constants by finite differences in the DFT code, 4 runs (64 to 70 atoms): 566 to 4,555 s each on 16 vCPUs (AMD EPYC, AMD EPYC 9755, Intel Xeon).", "r²SCAN+rVV10 force constants by finite differences in the DFT code (6 atoms): 96 s on 8 vCPUs (AMD EPYC).", "search for paths from an adatom's other sides with the learned potential PET-MAD and D3(BJ) (70 atoms): 1,250 s on 16 vCPUs (Intel Xeon)."]}